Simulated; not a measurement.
{"formula": "Li3Al2", "space_group": "R-3m", "property": "relaxed structure and ground state", "method": {"name": "r²SCAN", "program": "ABINIT 10.8.3", "in_general": "The crystal is relaxed with density functional theory in ABINIT, a plane-wave PAW code, using r²SCAN, a meta-GGA functional, with spin. DFT starts from a learned potential's guess (PET-MAD or PET-OMat) where that lies near the starting structure, and from the starting structure too where the guess goes far. A few collinear magnetic orders are tried wherever a moment survives, and the relaxation keeps the starting symmetry unless such an order lowers it. All this is at 0 K, for perfectly ordered crystals, without zero-point energy, spin–orbit coupling, a Hubbard U or long-range dispersion forces. ABINIT's PAW files are the JTH set, which was made with PBE."}, "structure": {"cell": {"a": 4.457, "c": 14.115}, "sites": [["Li", "3a", 0, 0, 0], ["Li", "6c", 0, 0, 0.4031], ["Al", "6c", 0, 0, 0.1959]], "relaxed_in": "r²SCAN", "starting_structure": "a calculated one from the Materials Project", "before_relaxation": {"space_group": "R-3m", "cell": {"a": 4.434, "c": 14.119}, "sites": [["Li", "3a", 0, 0, 0], ["Li", "6c", 0, 0, 0.4022], ["Al", "6c", 0, 0, 0.1964]]}}, "values": {"volume_Å3_per_atom": 16.19, "density_g_per_cm3": 1.53, "formation_energy_eV_per_atom": -0.201, "band_gap_eV": 0.0, "magnetic_order": "none"}, "notes_on_the_results": {"notes": ["Relaxed Li₃Al₂: space group R-3m, 5 atoms in the primitive cell, 16.19 Å³ per atom, 1.53 g/cm³", "Neighbours: Li1 has 6 Li at 2.76 Å and 8 Al (2 at 2.77 and 6 at 3.22 Å). Li2 has 7 Li (1 at 2.74, 3 at 2.76 and 3 at 3.24 Å) and 7 Al (3 at 2.74, 1 at 2.92 and 3 at 3.13 Å). Al has 3 Al at 2.70 Å and 11 Li at 2.74 to 3.22 Å.", "Formation energy: −0.201 eV per atom, from bcc Li (space group Im-3m) and fcc Al (space group Fm-3m).", "Magnetism: no moments survive from a start with parallel spins.", "Band gap (r²SCAN): none, so it is a metal. The density of states at the Fermi level, averaged over about 0.1 eV, is 0.18 per eV per atom."]}, "run_times": {"this_calculation": ["ABINIT, r²SCAN single point, 2 runs (5 atoms): 65 s (675 k-points) and 90 s (4×4×4 k-mesh, spin-polarised, light settings) on 16 vCPUs (AMD EPYC).", "The learned potential PET-OMat, finite-difference Hessian to precondition DFT's relaxation, 2 runs (5 atoms): 10 s each on 4 vCPUs (AMD EPYC).", "ABINIT, r²SCAN relaxation, 2 runs (5 atoms, 3 steps): 1.9 min (245 k-points) and 2.4 min (675 k-points) on 16 vCPUs (AMD EPYC).", "ABINIT, r²SCAN single point with band energies (5 atoms, 675 k-points, bands at 165 k-points): 1.7 min on 16 vCPUs (AMD EPYC).", "Together these used 2.3 vCPU-hours."]}}